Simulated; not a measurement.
{"formula": "K4OBr2", "space_group": "I4/mmm", "property": "orbital make-up of the electronic states", "method": {"name": "r²SCAN+rVV10, with Löwdin's projections of the states", "program": "our DFT code", "known_error": "In our tests on 61 crystals, our DFT code and VASP agreed within 0.05 eV on a centre and 1 point on a share nine times in ten, but another choice of orbitals often changes a share by 10 to 60% of itself, and typically moves a centre by 0.1 eV, or by 0.3 for an early metal's d and 0.7 for a metal's p."}, "notes": ["Our DFT code projects the states on free atoms' orbitals, made orthogonal by Löwdin's method, and our own script averages over energy, so counts and shares are approximate.", "A shell's centre is the mean energy of the middle 80% of its filled states, over all its element's atoms, and its marks are the means around their 10% and 90% points. Its count includes its share of the bonds, so a formally empty shell has one too.", "What a shell has below the lowest energy that is counted, as in the 2s bands of N, O and F, is left out, so its count can be short.", "Energies are from the valence-band top, and states are counted down to −12 eV, or −17 for K 3p. A shell may have gaps between its marks, so its centre is a mean and needn't be a level. Weight in a distant band can pull a mark far out, and the centre too.", "The shares of the highest filled and the lowest empty state are means over any states that are degenerate with them. Those within 0.3 eV can differ, since a flatter band nearby can outweigh that state.", "These states are calculated without spin–orbit coupling, which would split Br 4p.", "The remaining notes are on the crystal's structure and ground state.", "The gap in r²SCAN+rVV10 is typically 20 to 30% too narrow, by our tests."], "caution": "Some of these results are doubtful; see the notes after them.", "structure": {"cell": {"a": 5.092, "c": 16.386}, "sites": [["K", "4c", 0, 0.5, 0], ["K", "4e", 0, 0, 0.1551], ["O", "2a", 0, 0, 0], ["Br", "4e", 0, 0, 0.356]], "relaxed_in": "r²SCAN+rVV10", "starting_structure": "a measured one from the Crystallography Open Database"}, "values": {"filled_shells": {"K 3p": {"electrons_per_atom": 6.0, "centre_eV": -14.21, "lower_mark_eV": -14.8, "upper_mark_eV": -13.3}, "O 2p": {"electrons_per_atom": 5.4, "centre_eV": -0.54, "lower_mark_eV": -0.8, "upper_mark_eV": -0.1}, "Br 4p": {"electrons_per_atom": 5.7, "centre_eV": -4.0, "lower_mark_eV": -4.3, "upper_mark_eV": -3.8}}, "shares_within_0.3_eV_of_the_valence_band_top_percent": {"O 2p": 92, "the rest": 7}, "shares_within_0.3_eV_of_the_conduction_band_bottom_percent": {"Br 4p": 2, "O 2p": 1, "the rest": 97}, "shares_of_the_highest_filled_state_percent": {"O 2p": 94, "the rest": 6}, "shares_of_the_lowest_empty_state_percent": {"the rest": 100}}, "ground_state": {"method": "r²SCAN+rVV10", "program": "our DFT code", "energy_above_hull_meV_per_atom": 2, "magnetic_order": "none"}, "notes_on_the_results": {"notes": ["The highest energy at which K 3p holds most of the states is −12.72 eV, and the next band begins 8.30 eV above that.", "The rest of the states lies in shells that aren't named, such as most elements' outer s, or in no orbital, as between the atoms. At the conduction-band bottom it is so large that the named shells are a poor description. Most metals' empty p shells aren't projected on, so their neighbours' counts and shares take in part of that weight."]}, "run_times": {"this_property": ["Our DFT code, r²SCAN+rVV10 single point with density of states (7 atoms, 5×5×5 k-mesh, 12×12×12 k-mesh for the density of states): 11 s on 16 vCPUs (AMD EPYC)."]}}